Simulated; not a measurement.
{"film": "amorphous In–Zn oxide (In:Zn = 1:1)", "defect": "two H in an oxygen vacancy", "series": "Pairs of H in oxygen vacancies in amorphous In–Zn oxide (In:Zn = 1:1), from site to site", "method": "Plane-wave PAW DFT in our DFT code, at the one k-point (¼, ¼, ¼) and at the film's own fixed lattice. r²SCAN found the structures, with the middle of a smooth cutoff at 330 eV in the searches and then at 540 eV. HSE06, DD-PBE0 and HISS are single points at those structures, at 510 eV. DD-PBE0 has 1/ε∞ = 0.248 of exact exchange, by the film's calculated ε∞, and HISS is a double range-separated hybrid. An even number of electrons was relaxed without spin, and then tested for a lower magnetic state in r²SCAN, but in the hybrids only at saddles with a narrow gap. \"HSE06, relaxed\" is no single point, but has each structure converged again in HSE06. At each charge DFT relaxed starting structures about the site, and for a full shell that stayed there a learned potential proposed more. The lowest form at the site was taken, which needn't be the lowest in the cell. Where hops were searched, it then settled, step by step, into any lower minimum that it reaches with its electrons kept, either over less than 0.2 eV or, if that minimum is no hop away, by a way no higher than its lowest hop. Values are for the settled form unless they say otherwise. At charge 0 only forms with both H on metals were searched, and others may lie lower. At +2, which was searched less widely, the pair is H₂, or one H on metal with a hydroxyl near it. A formation energy has the Fermi level at the conduction edge, counts O from ½O₂ and H from ½H₂ at rest, and has Kumagai and Oba's correction for a charge's images. A level (q/q′) is the Fermi level at which those charges tie. Levels are counted from the same method's conduction edge in the perfect cell, with its atoms at rest, so a negative one is in the gap and a positive one in the band. That edge is at Γ, from a 2×2×2 mesh. Electrons that spread over more than a quarter of the atoms are the band's, and give no value. Atoms' shares and charges, lengths and harmonic wavenumbers are r²SCAN's. A free energy adds the ideal gas and three modes for each atom that comes or goes, and no other change in the film's vibrations or edges. To see whether the glass itself had relaxed, each full shell's form was undone, with any missing O put back in the best of up to 25 holes. A form one hop away wasn't, and may include such a gain. It's the end of one of the lowest few hops, and others may end lower. In, Ga and Zn count as bonded to O within 2.65, 2.35 and 2.5 Å, and to H within 2.45, 2.2 and 2.25. A bond to O is broken or made if it passes that by 0.15 Å on both sides. Coordinates are in Å from the O, the vacant site, the H or the middle of two H.", "film's_making": "The film is modelled by 7 cubic, periodic and stoichiometric cells of 162 atoms, with no surface and no hydrogen of their own. A learned potential cooled each from a melt, at 10 K/ps from 1,900 to 700 K, at no pressure. 5 more of this film's cells were dropped for beginning to crystallise. r²SCAN relaxed the cells to zero pressure, though a cube keeps a shear stress of about 1 GPa, and aged them: it put a vacancy (neutral, and +2) or a proton at each O, or a hydride beside each metal atom, relaxed, undid that and relaxed again, and kept any form that was over 0.04 eV lower with no O–O or metal–metal bond. A wider search can still find lower ones. A sputtered or ALD film isn't made so, and its structure may differ.", "known_errors": "At 34 sites r²SCAN's search was repeated with twice the effort and another seed. Of their 60 forms, 49 kept their energy within 0.05 eV. Seven came out lower, by up to 0.4 eV (about 30% of r²SCAN's gap), and four higher, by up to 0.75. Forms in five compositions were relaxed again in cells eight times as large, in r²SCAN at the lower cutoff and with no new search. Some bare vacancies then gave their electrons to the band, and fell by 0.4 to 1.5 eV (30% of r²SCAN's gap or more), so the small cell can hold forms that a film wouldn't. They were all three neutral ones whose filled level lay within 0.3 eV of the conduction edge, three of 13 from there to 0.7, and seven of nine at +1 within 0.6, but none of 13 deeper forms. With electrons kept at the defect, 39 levels moved by 0.05 eV (root mean square; 4% of that gap), and 81 formation energies by 0.06, but 20 others, in which more than five atoms move over 0.5 Å, by 0.18 (15%). At the same structures, 16 r²SCAN levels differed in VASP by 0.04 eV, and 40 formation energies by 0.07 (root mean squares; 3 and 5% of the gap). From each method's conduction edge, 29 levels lay on average 0.57 eV higher in r²SCAN than in the RPA with G₀W₀'s edge, and 0.40 higher in HSE06 (19 and 14% of G₀W₀'s gap). DD-PBE0's and HISS's differed from the RPA's by 2 and 5% of it (root mean squares), though their gaps are 17% wider.", "lab_check": "We found no measured thermodynamic level or formation energy of this defect in an amorphous film, so those and their trends with composition are unchecked. HSE06's gap of amorphous InGaZnO₄ is 21% under measured ones, and DD-PBE0's and HISS's are 8 to 9% over.", "cell": {"atoms": "In36 Zn36 O90", "side_Å": 12.81, "film's_density_g/cm³": 6.32}, "site": "cell 7, site 131 (In3Zn), an O that was chosen at random, apart from its cell's others", "that_O_in_the_perfect_film": {"its_metals_(and_how_many_O_each_has)": "Zn at 1.93 Å (4 O), In at 2.11 Å (6 O), In at 2.13 Å (6 O), In at 2.62 Å (6 O)", "Bader_charge_e": -1.31, "electron's_potential_energy_over_the_mean_at_O_eV": -0.17, "atoms_within_3.5_Å_xyz": "O 0.00 0.00 0.00; Zn -1.29 1.43 0.16; In 0.98 -0.15 1.86; In -1.09 -0.82 -1.63; In 2.06 0.55 -1.52; O 2.72 0.15 0.41; O 0.49 0.10 -2.85; O 1.30 -2.27 1.40; O -2.56 0.84 -1.26; In -0.54 -2.87 0.57; O 0.01 -2.73 -1.52; O -2.68 0.86 1.41; O -2.42 -2.19 -0.32; O -0.60 3.21 0.39; O -0.35 0.73 3.31; Zn 2.91 -1.77 0.27; O 1.88 2.60 -1.34; O 1.83 2.17 2.04"}, "cell's_gap_eV": {"r²SCAN": 0.79, "HSE06": 1.88, "DD-PBE0": 2.55, "HISS": 2.76, "HSE06, relaxed": 1.96}, "calculated_static_permittivity_in_the_correction": 14.6, "charges": [{"charge": "+2", "starting_structures": "31, of which 2 went to another place or bonding", "hydrogen_is": "one H on metal and a hydroxyl", "hydrogen": [{"nearest_O_Å": 2.713, "its_metals": "Zn at 1.66 Å (3 O), In at 2.03 Å (5 O), In at 2.44 Å (5 O)", "other_H_Å": 3.532, "Bader_charge_e": -0.47}, {"nearest_O_Å": 1.001, "next_O_Å": 1.6, "between_those_O_Å": 2.57, "nearest_O's_metals": "Zn at 2.01 Å (3 O), In at 2.17 Å (5 O)", "other_H_Å": 3.532, "Bader_charge_e": 0.62}], "from_the_chosen_site_Å": 1.73, "film's_change": {"furthest_move": "Zn by 0.89 Å", "move_over_0.5_Å": "1 Zn and 1 In", "bonds_broken": "1 In–O and 1 Zn–O", "bonds_made": "1 In–O and 1 Zn–O"}, "H's_wavenumbers_cm⁻¹": [2966, 1463, 1133, 942, 880, 596], "formation_energy_eV": {"r²SCAN": 1.52, "HSE06": 1.63, "DD-PBE0": 2.22, "HISS": 2.58, "HSE06, relaxed": 1.65}, "of_which_the_images'_correction_in_r²SCAN_eV": 0.34, "to_add_for_a_free_energy_eV": {"for its O, against 0.2 bar of O₂": {"100 °C": -0.38}, "for its H, against 0.05 bar of H₂": {"100 °C": 0.73}, "note": "Those two gases can't be in equilibrium together. In H₂, water sets a far lower potential for O, which wasn't calculated."}}, {"charge": "+1", "starting_structures": "2, of which 1 trapped their charge elsewhere in the film and 1 gave electrons to the conduction band", "no_form": "r²SCAN found none here, and the hybrids weren't tried."}, {"charge": "0", "starting_structures": "39", "hydrogen_is": "two H on metals", "hydrogen": [{"nearest_O_Å": 2.459, "its_metals": "Zn at 1.62 Å (3 O), In at 1.86 Å (4 O)", "other_H_Å": 2.196, "Bader_charge_e": -0.44}, {"nearest_O_Å": 2.498, "its_metals": "In at 1.83 Å (5 O), In at 2.07 Å (5 O), In at 2.29 Å (4 O)", "other_H_Å": 2.196, "Bader_charge_e": -0.49}], "from_the_chosen_site_Å": 0.4, "film's_change": {"furthest_move": "O by 0.44 Å", "bonds_broken": "2 In–O"}, "atoms_within_3.5_Å_xyz": "H 0.25 1.00 0.38; H -0.25 -1.00 -0.38; In 0.85 -0.34 1.52; Zn -1.23 1.37 -0.19; In -0.92 -1.02 -2.08; O 2.55 0.12 0.00; O -2.16 0.68 -1.72; O 1.31 -2.38 1.01; O -2.67 0.79 0.99; In -0.53 -2.99 0.13; O -0.33 0.68 3.00; In 2.28 0.57 -2.01; O -1.56 -2.12 1.88; O 0.62 0.02 -3.19; O -0.64 3.26 0.00; Zn 2.88 -1.80 -0.14; O -2.45 -2.39 -0.72", "H's_wavenumbers_cm⁻¹": [1750, 1490, 1128, 910, 617, 576], "formation_energy_eV": {"r²SCAN": 4.25, "HSE06": 4.02, "DD-PBE0": 4.02, "HISS": 4.22, "HSE06, relaxed": 4.01}, "a_lower_form_one_hop_away": {"hop": "from two H on metals to one H on metal and a hydroxyl", "barrier_in_r²SCAN_eV": 0.79, "formation_energy_eV": {"r²SCAN": 3.95, "HSE06": 3.66, "DD-PBE0": 3.67, "HISS": 4.08, "HSE06, relaxed": 3.64}}, "to_add_for_a_free_energy_eV": {"for its O, against 0.2 bar of O₂": {"100 °C": -0.38}, "for its H, against 0.05 bar of H₂": {"100 °C": 0.63, "250 °C": 0.87}, "note": "Those two gases can't be in equilibrium together. In H₂, water sets a far lower potential for O, which wasn't calculated."}}], "level_(+2/0)_from_the_conduction_edge_eV": {"r²SCAN": 1.37, "HSE06": 1.2, "DD-PBE0": 0.9, "HISS": 0.82, "HSE06, relaxed": 1.18}, "that_level_with_the_lower_forms_one_hop_away_eV": {"r²SCAN": 1.21, "HSE06": 1.02, "DD-PBE0": 0.73, "HISS": 0.75, "HSE06, relaxed": 0.99}, "stable_charge_at_the_conduction_edge,_before_any_hop": {"r²SCAN": "+2", "HSE06": "+2", "DD-PBE0": "+2", "HISS": "+2", "HSE06, relaxed": "+2"}, "those_methods_agree_on_it": true, "formation_energy_of_this_site's_vacancy_with_no_H,_before_any_settling_elsewhere,_by_charge_eV": {"+2": {"r²SCAN": 3.04, "HSE06": 3.13, "DD-PBE0": 3.74, "HISS": 4.29, "HSE06, relaxed": 3.15}, "0": {"r²SCAN": 3.36, "HSE06": 3.15, "DD-PBE0": 3.17, "HISS": 3.67, "HSE06, relaxed": 3.15}}, "energy_of_filling_it_from_H₂,_for_each_H,_with_electrons_at_the_conduction_edge_eV": {"from charge 0 to 0": {"r²SCAN": 0.45, "HSE06": 0.43, "DD-PBE0": 0.43, "HISS": 0.28, "HSE06, relaxed": 0.43}, "from charge +2 to 0": {"r²SCAN": 0.61, "HSE06": 0.45, "DD-PBE0": 0.14, "HISS": -0.04, "HSE06, relaxed": 0.43}}, "note_on_the_runs": "A run of rough relaxations has up to four, with the time of all and the steps of the longest.", "run_times": ["rough r²SCAN relaxations of a search, in our DFT code, 28 runs (162 to 163 atoms): 81 to 909 s each on 8 vCPUs (AMD EPYC, Intel Xeon).", "relaxations with a learned potential, and not DFT, 2 runs (163 atoms): 5 to 7 s each on one shared H100.", "r²SCAN relaxation and single point, in our DFT code, 2 runs (163 atoms): 296 to 304 s each on 8 vCPUs (AMD EPYC).", "single points in HSE06, DD-PBE0, HISS, with the search for lower states, in our DFT code, 3 runs (162 to 163 atoms): 37 to 60 s each on one H200.", "HSE06 relaxation and single point, in our DFT code, 3 runs (162 to 163 atoms): 19 to 31 s each on one H200.", "r²SCAN force constants by finite differences, in our DFT code, 3 runs (162 to 163 atoms): 237 to 693 s each on 8 vCPUs (AMD EPYC).", "the molecule O₂ in each method, in our DFT code (2 atoms): 44 s on one H200.", "the molecule H₂ in each method, in our DFT code (2 atoms): 56 s on one H200.", "rough r²SCAN relaxations of a search, in our DFT code (162 atoms): 11 s on one H200.", "r²SCAN relaxation and single point, in our DFT code (162 atoms): 11 s on one H200.", "single points in r²SCAN, HSE06, DD-PBE0, HISS, with the search for lower states, in our DFT code (162 atoms): 129 s on one H200.", "single points in HSE06, with the search for lower states, in our DFT code (162 atoms): 36 s on one H200."]}